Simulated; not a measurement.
{"formula": "GaTiSbO6", "space_group": "P4_2nm", "property": "Pockels effect", "method": {"name": "r²SCAN perturbation theory for χ⁽²⁾, the Raman tensors, the Born charges and the vibrations at Γ, in a clamped cell at 0 K and at low optical frequency", "program": "The DFT code, with our own scripts for combining those by Veithen, Gonze and Ghosez's formula", "known_error": "In our tests on ten bulk crystals with gaps over 1.5 eV in r²SCAN, a main entry was typically 16% from the measured one and 0.6 to 1.3 times it, but three or four times off against films of AlN and GaN, and other entries were rougher."}, "notes": ["r is in Voigt's notation, with x, y and z along a, b and c. Symmetry gives the entries that aren't listed, and all change sign in the inverted crystal.", "Each largest value is over all polarisations of the light and directions of the field. The field's sense, which isn't given, is the one that makes r positive, and its parts' signs follow that.", "A field E changes the refractive index n by −n³rE/2.", "The values leave out spin–orbit coupling.", "The remaining notes are on the crystal's structure and ground state.", "The gap in r²SCAN is typically 20 to 30% too narrow, by our tests."], "values": {"largest_r_pm_per_V": 1.87, "largest_n3r_pm_per_V": 23.2, "largest_n3r_over_the_permittivity_along_the_field_pm_per_V": 1.09, "of_the_largest_r": {"light_polarised": "along c", "field": "along c", "electrons_part_pm_per_V": 0.39, "ions_part_pm_per_V": 1.48, "clamped_permittivity_along_the_field": 21.3, "vibrations_that_give_most": [{"frequency_cm-1": 389, "part_pm_per_V": 1.34, "kinetic_energy": "61% on O and 33% on Sb"}, {"frequency_cm-1": 350, "part_pm_per_V": 0.72, "kinetic_energy": "82% on Ti and 12% on O"}, {"frequency_cm-1": 299, "part_pm_per_V": -0.37, "kinetic_energy": "71% on Ga and 25% on Sb"}]}, "r_pm_per_V": {"r33": -1.87, "r51": 0.3, "r13": 0.06}, "electrons_parts_pm_per_V": {"r33": -0.39, "r51": 0.07, "r13": 0.08}, "ions_parts_pm_per_V": {"r33": -1.48, "r51": 0.23, "r13": -0.01}, "refractive_indices_for_light_polarised": {"across c": 2.167, "along c": 2.315}}, "structure": {"cell": {"a": 4.601, "c": 9.058}, "sites": [["Ga", "2a", 0, 0, 0], ["Ti", "2a", 0, 0, 0.3315], ["Sb", "2a", 0, 0, 0.6673], ["O", "4c", 0.1945, 0.1945, 0.1687], ["O", "4c", 0.1947, 0.1947, 0.4989], ["O", "4c", 0.197, 0.197, 0.8333]], "relaxed_in": "r²SCAN", "starting_structure": "a calculated one from the Alexandria database"}, "ground_state": {"method": "r²SCAN", "program": "dft", "energy_above_hull_meV_per_atom": 12, "magnetic_order": "none"}, "notes_on_the_results": {"notes": ["The electrons' response keeps r²SCAN's own gap, which is about 2.1 eV on its k-mesh, though a mesh can miss the band edges. The cell is clamped, as above its acoustic resonances, so the part that a piezoelectric strain adds is left out.", "The product n³r is largest for about the same light and field as r.", "The ratio of n³r to the clamped permittivity along the field is largest for about the same light and field as r."]}, "run_times": {"this_property": ["r²SCAN DFPT Raman tensors and χ⁽²⁾ with their ground state (18 atoms, 75 k-points, further k-points of its own for the field's response): 75 s on 16 vCPUs (AMD EPYC).", "r²SCAN DFPT Γ-point phonons, permittivity and Born charges with their ground state (18 atoms, 72 k-points, further k-points of its own for the field's response): 42 s on 16 vCPUs (AMD EPYC).", "Together these used 31 vCPU-minutes."]}}